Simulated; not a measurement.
{"series": "Guests put into the same voids of amorphous Ti₄₂Si₈N₅₀, in which only the guest changes", "guest": "Mo", "host": "amorphous Ti₄₂Si₈N₅₀", "what": "One extra Mo atom, put in turn into each cell's roomiest void and the roomiest that lies 4.5 Å or more from that, and the lowest way that was found out of the place in which it comes to rest. That can be the site of a host atom, which it has pushed away. These are single hops, often uphill or with neighbours moving too, and not a path across the film.", "method": "Plane-wave PAW DFT in our DFT code, in neutral cells at the host's own lattice, with a Gaussian smearing of 0.1 eV and no vibrational terms. r²SCAN relaxed the atoms to about 0.025 eV/Å, and ran climbing-image elastic bands to 0.06, at the one k-point (¼, ¼, ¼) and without the program's default test that a top has only one unstable direction. Its energies are single points with a search for lower electronic states, on a shifted 2×2×2 mesh, with a smooth cutoff centred on 510 eV, and are extrapolated to no smearing. PBEsol and RPBE have the same structures, scaled to the host's volume in that functional, with no relaxation or search of their own, so a very low barrier can come out negative. They start from r²SCAN's state, or for a foreign guest from V to Ni afresh, with a moment on it.", "search": "The learned potential PET-MAD-S 1.6 let the guest fall, up to six times, to any lower state that it found within 2 Å or behind a barrier under 0.3 eV. It then pulled it in up to 16 directions until it rested in a well 2 Å or more away, and relaxed up to six of those paths. r²SCAN ran up to four of the lowest. From r²SCAN's start, another learned potential then made bands to up to 32 points around the guest, and r²SCAN ran up to three of the lowest. Where r²SCAN met a lower start, both searches proposed again from there, for up to six rounds in all. r²SCAN's lowest band from the last start that moves the guest 1.8 Å or more is given, with any that ends in a well preferred. In 2 of the voids a like guest's result pointed to a much lower path or site, so its path, or its whole structure with this guest in its place, was tried too, with more rounds from any lower start. ", "definitions": "The solution energy is the cell's with the guest, less the host's and that of an atom of the guest's element. Where the host relaxed to a lower state once the guest was taken out, that state is the reference (host_settled_by_eV). The barrier is the path's top over its start, and the top over the element is the sum of those two. Any settling of the glass along the path counts in its top and end. An element's reference is its crystal, relaxed in each functional: body-centred cubic Mo. A rate is (kT/h) exp(−barrier/kT), with that prefactor assumed, for a guest that is already at the start. It ignores the hop back, and so is no rate of diffusion. Neighbours lie within 0.45 Å of the sum of the two covalent radii. Charges and volumes are Bader's, and are null where the program warned of unstable basins at or beside the guest, and for Be, whose charges proved erratic. Moments are Hirshfeld's, and in a host that is otherwise no magnet a small one on the cell alone may be an artefact. atoms_near lists those within 3.6 Å of the guest, by their x, y and z from it in Å. band is at the one k-point, and gives each image's distance of the guest from its start in Å, and its energy in eV. Of the other bands, an unfinished one was usually stopped as too high, so its top is no saddle, and one to no well ends under 0.05 eV below its top. band's_warnings are the program's own codes. estimated_change_at_a_relaxed_volume_eV comes from the pressures and the bulk modulus, and isn't included in any value.", "lab_check": "This missed its check. It rests on three loose measurements of Cu's activation energy, with a mark of 25% on average. The last probably includes the energy of solution, and our mean top over the element is 58% under it. We found no value that we could use for amorphous Ta–N, Ta–Si–N, Ti–Si–N, W–N or a carbide. In 32 scored cases in metallic glasses the same barrier was on average 53% off, and too low in all. So these single hops' barriers and rates shouldn't be taken for those of long-range diffusion. No solution energy was checked.", "known_errors": "Sites differ, so in nitrides and carbides a case's mean solution energy has a standard error of about 0.24 eV (34% of its typical size), and its mean barrier one of 0.23 eV (18%). In other hosts those are 0.16 eV (26%) and 0.18 eV (16%). A missed path leaves a barrier too high, and a missed site leaves a solution energy too high and usually its barrier too low. A settling of the glass that no run exposed counts as binding, and leaves a solution energy too low. The later rounds of the search lowered the first round's top by over 0.1 eV in 161 of 791 voids. In 5% of hops the motion across the top is chiefly the host's, so the barrier of the guest's own step may differ. In 15 cases, a search twice as hard from another seed moved 90 solution energies by a mean of 0.24 eV (31% of their mean size): 22 down and 14 up by over 0.1 eV, and at worst by 2.0. It moved 88 barriers by a mean of 0.29 eV (22% of their mean size): 22 down and 24 up by over 0.1 eV, and at worst by 2.5. It moved those 15 cases' mean barriers by a mean of 0.16 eV (12% of their mean size). Going from the one k-point to the mesh moved 1309 barriers of voids and vacancies by a mean of 0.05 eV (5% of their mean size), and a 3×3×3 mesh then moved 16 voids' barriers by a mean of 0.02 eV (1% of their mean size). VASP's r²SCAN, on the same structures, differed from 23 barriers by a mean of 0.005 eV (0.5% of their mean size). The test of a top's order left 13 voids' barriers unchanged, 12 of them in metallic glasses. Three more, in trial cells of nitrides, gave no comparison, as the repeat found a lower start. No larger cell was tried.", "the_host": {"cells": "3 periodic cells with no surface, chosen from four or five for a low energy and no strong Bragg peak, though so small a cell can be partly ordered or demixed. Learned potentials quenched them from the melt (NEP89, under 1 GPa, at about 100 and 400 K/ps; PET-MAD-S 1.6 at about 200 K/ps), with springs to keep hot anions from pairing. The learned PET-MAD-S 1.6 annealed each briefly and kept whichever of 560 or more local disturbances, swaps of unlike atoms among them, lowered it, and r²SCAN relaxed it to about zero stress. Such a glass can still settle further, and a deposited film can be more porous, less pure or crystalline.", "atoms_in_a_cell": {"N": 60, "Si": 10, "Ti": 50}, "in_r²SCAN_without_spin": {"density_g_cm3": 4.37, "one_cell's_rough_bulk_modulus_GPa": 180, "states_at_the_Fermi_level_per_eV_and_atom": 0.34, "mean_Bader_charges_e": {"N": -1.82, "Si": 1.97, "Ti": 1.79}}}, "over_the_voids": {"solution_energy_eV": {"count": 6, "mean": {"r²SCAN": 0.71, "PBEsol": 0.23, "RPBE": 0.79}, "r²SCAN's_range": [-0.39, 1.48], "r²SCAN's_standard_error": 0.27, "methods'_agreement_beyond_0.05_eV": {"on_each_member's_sign": {"agree": 5, "disagree": 1}, "on_each_pair's_order": {"agree": 14, "disagree": 1}}}, "barrier_eV": {"count": 6, "mean": {"r²SCAN": 1.64, "PBEsol": 1.5, "RPBE": 1.57}, "r²SCAN's_range": [1.2], "r²SCAN's_standard_error": 0.14, "methods'_agreement_beyond_0.05_eV": {"on_each_member's_sign": {"agree": 6, "disagree": 0}, "on_each_pair's_order": {"agree": 10, "disagree": 4, "too_close_to_tell": 1}}}, "top_over_the_element_eV": {"count": 6, "mean": {"r²SCAN": 2.34, "PBEsol": 1.73, "RPBE": 2.36}, "r²SCAN's_range": [0.81], "r²SCAN's_standard_error": 0.35, "methods'_agreement_beyond_0.05_eV": {"on_each_member's_sign": {"agree": 6, "disagree": 0}, "on_each_pair's_order": {"agree": 13, "disagree": 0, "too_close_to_tell": 2}}}}, "voids": [{"cell": 1, "solution_energy_eV": {"r²SCAN": 1.48, "PBEsol": 0.95, "RPBE": 1.53}, "barrier_eV": {"r²SCAN": 1.32, "PBEsol": 1.47, "RPBE": 1.36}, "top_over_the_element_eV": {"r²SCAN": 2.79, "PBEsol": 2.42, "RPBE": 2.88}, "end_over_start_eV": {"r²SCAN": 0.96, "PBEsol": 1.09, "RPBE": 1.01}, "log10_of_the_hop's_rate_per_s": {"100 °C": {"r²SCAN": -4.9, "PBEsol": -6.9, "RPBE": -5.4, "spread": 2.0}, "400 °C": {"r²SCAN": 3.3, "PBEsol": 2.1, "RPBE": 3.0, "spread": 1.2}}, "in_r²SCAN": {"start's_distance_from_the_void_Å": 1.5, "at_the_start": {"neighbours": {"N": {"count": 5, "shortest_Å": 2.03, "mean_Å": 2.2}, "Si": {"count": 1, "shortest_Å": 2.75, "mean_Å": 2.75}, "Ti": {"count": 6, "shortest_Å": 2.63, "mean_Å": 2.85}}, "charge_e": 1.08, "volume_Å³": 15.8, "moment_μB": 0.0, "atoms_near": "N -0.48 1.90 0.52; N -1.60 -0.55 -1.37; N -1.01 -1.10 1.60; N 1.03 -1.74 -0.96; N 2.17 0.83 -0.33; Ti -2.07 1.47 -0.67; Ti -0.40 -2.61 0.31; Si 2.31 -0.56 -1.38; Ti -1.45 0.97 2.22; Ti -0.13 -0.73 -2.75; Ti -2.73 -1.06 0.32; Ti 1.26 2.92 0.21; N -3.29 0.83 0.78"}, "host_atoms_displaced_over_1_Å_at_the_start": {}, "rise_in_the_cell's_pressure_on_insertion_GPa": 0.98, "estimated_change_at_a_relaxed_volume_eV": {"solution_energy": -0.02, "barrier": 0.01}, "at_the_top": {"neighbours": {"N": {"count": 4, "shortest_Å": 2.03, "mean_Å": 2.27}, "Si": {"count": 2, "shortest_Å": 2.83, "mean_Å": 2.93}, "Ti": {"count": 5, "shortest_Å": 2.47, "mean_Å": 2.8}}, "charge_e": 0.95, "volume_Å³": 15.0, "moment_μB": 0.0}, "moving_most_across_the_top": "the guest", "at_the_end": {"neighbours": {"N": {"count": 5, "shortest_Å": 2.1, "mean_Å": 2.21}, "Si": {"count": 2, "shortest_Å": 3.03, "mean_Å": 3.05}, "Ti": {"count": 5, "shortest_Å": 2.46, "mean_Å": 2.71}}, "charge_e": 1.12, "volume_Å³": 14.0, "moment_μB": 0.0}, "jump_Å": 2.36, "neighbours_left_behind": 8, "other_atoms_that_moved_over_1_Å": [], "band": [[0.0, 0.0], [0.1, 0.14], [0.6, 0.79], [1.0, 1.07], [1.4, 1.14], [1.7, 1.4], [2.1, 1.18], [2.2, 1.31], [2.4, 1.1]], "other_bands'_tops_eV": ["1.40", "1.94 (unfinished)", "2.30 (unfinished)", "2.31 (unfinished)"], "moved_with_spin": false, "rise_in_the_cell's_pressure_from_start_to_top_GPa": -0.43}}, {"cell": 1, "solution_energy_eV": {"r²SCAN": 0.68, "PBEsol": 0.39, "RPBE": 0.91}, "barrier_eV": {"r²SCAN": 1.86, "PBEsol": 1.52, "RPBE": 1.9}, "top_over_the_element_eV": {"r²SCAN": 2.55, "PBEsol": 1.91, "RPBE": 2.81}, "end_over_start_eV": {"r²SCAN": 0.64, "PBEsol": 0.22, "RPBE": 0.64}, "log10_of_the_hop's_rate_per_s": {"100 °C": {"r²SCAN": -12.3, "PBEsol": -7.6, "RPBE": -12.8, "spread": 5.2}, "400 °C": {"r²SCAN": -0.8, "PBEsol": 1.8, "RPBE": -1.1, "spread": 2.9}}, "in_r²SCAN": {"start's_distance_from_the_void_Å": 0.6, "at_the_start": {"neighbours": {"N": {"count": 5, "shortest_Å": 2.08, "mean_Å": 2.22}, "Si": {"count": 1, "shortest_Å": 2.93, "mean_Å": 2.93}, "Ti": {"count": 9, "shortest_Å": 2.68, "mean_Å": 3.07}}, "charge_e": 1.05, "volume_Å³": 14.8, "moment_μB": 0.0}, "host_atoms_displaced_over_1_Å_at_the_start": {}, "rise_in_the_cell's_pressure_on_insertion_GPa": 0.2, "estimated_change_at_a_relaxed_volume_eV": {"solution_energy": 0.0, "barrier": -0.01}, "at_the_top": {"neighbours": {"N": {"count": 4, "shortest_Å": 2.12, "mean_Å": 2.28}, "Si": {"count": 1, "shortest_Å": 2.64, "mean_Å": 2.64}, "Ti": {"count": 7, "shortest_Å": 2.59, "mean_Å": 2.9}}, "charge_e": 0.87, "volume_Å³": 15.7, "moment_μB": 0.7, "cell's_moment_μB": 1.3, "moment's_size_in_each_method_μB": {"r²SCAN": 0.7, "PBEsol": 0.0, "RPBE": 0.4}, "atoms_near": "N 0.82 -1.40 -1.36; N 1.60 -0.96 1.16; N -1.80 -1.07 -0.90; N -0.90 1.14 -2.07; Ti -0.56 2.33 0.98; Si -0.93 -0.13 2.47; Ti 0.47 -2.59 0.43; N 1.63 1.97 0.94; Ti -0.67 -0.66 -2.60; N -0.88 -1.83 1.98; Ti -2.76 0.59 -0.48; Ti 1.80 0.51 2.36; Ti 2.78 -1.24 -0.61; Ti -2.34 -2.21 0.58; N -2.36 2.43 0.10"}, "moving_most_across_the_top": "the guest", "at_the_end": {"neighbours": {"N": {"count": 4, "shortest_Å": 1.99, "mean_Å": 2.09}, "Si": {"count": 1, "shortest_Å": 2.56, "mean_Å": 2.56}, "Ti": {"count": 7, "shortest_Å": 2.66, "mean_Å": 2.88}}, "charge_e": 0.98, "volume_Å³": 15.2, "moment_μB": 0.0, "cell's_moment_μB": 0.9}, "jump_Å": 2.38, "neighbours_left_behind": 9, "other_atoms_that_moved_over_1_Å": ["Ti 1.6"], "band": [[0.0, 0.0], [0.2, 0.14], [0.8, 0.9], [1.1, 1.21], [1.2, 1.66], [1.4, 1.81], [1.5, 1.81], [1.7, 1.97], [2.2, 0.85], [2.3, 0.71], [2.4, 0.55]], "other_bands'_tops_eV": ["1.97", "1.97", "2.85 (unfinished)", "2.85 (unfinished)", "3.37 (unfinished)"], "moved_with_spin": false, "rise_in_the_cell's_pressure_from_start_to_top_GPa": -0.81}}, {"cell": 2, "solution_energy_eV": {"r²SCAN": -0.39, "PBEsol": -0.78, "RPBE": -0.3}, "barrier_eV": {"r²SCAN": 1.2, "PBEsol": 1.08, "RPBE": 1.24}, "top_over_the_element_eV": {"r²SCAN": 0.81, "PBEsol": 0.3, "RPBE": 0.93}, "end_over_start_eV": {"r²SCAN": -0.04, "PBEsol": -0.14, "RPBE": -0.13}, "log10_of_the_hop's_rate_per_s": {"100 °C": {"r²SCAN": -3.3, "PBEsol": -1.6, "RPBE": -3.9, "spread": 2.3}, "400 °C": {"r²SCAN": 4.2, "PBEsol": 5.1, "RPBE": 3.9, "spread": 1.2}}, "host_settled_by_eV": {"r²SCAN": 0.22}, "in_r²SCAN": {"start's_distance_from_the_void_Å": 2.3, "at_the_start": {"neighbours": {"N": {"count": 3, "shortest_Å": 2.03, "mean_Å": 2.12}, "Si": {"count": 2, "shortest_Å": 2.57, "mean_Å": 2.77}, "Ti": {"count": 7, "shortest_Å": 2.72, "mean_Å": 2.99}}, "charge_e": 0.69, "volume_Å³": 16.9, "moment_μB": 0.0}, "host_atoms_displaced_over_1_Å_at_the_start": {"Ti": 1}, "rise_in_the_cell's_pressure_on_insertion_GPa": 0.43, "estimated_change_at_a_relaxed_volume_eV": {"solution_energy": -0.01, "barrier": 0.0}, "at_the_top": {"neighbours": {"N": {"count": 4, "shortest_Å": 1.95, "mean_Å": 2.36}, "Si": {"count": 2, "shortest_Å": 2.42, "mean_Å": 2.52}, "Ti": {"count": 5, "shortest_Å": 2.81, "mean_Å": 3.08}}, "charge_e": 0.74, "volume_Å³": 17.4, "moment_μB": 0.0}, "moving_most_across_the_top": "the guest", "at_the_end": {"neighbours": {"N": {"count": 3, "shortest_Å": 1.94, "mean_Å": 2.0}, "Si": {"count": 1, "shortest_Å": 2.43, "mean_Å": 2.43}, "Ti": {"count": 6, "shortest_Å": 2.6, "mean_Å": 2.84}}, "charge_e": 0.79, "volume_Å³": 16.2, "moment_μB": 0.0}, "jump_Å": 2.83, "neighbours_left_behind": 8, "other_atoms_that_moved_over_1_Å": [], "band": [[0.0, 0.0], [0.5, 0.44], [0.8, 0.41], [1.1, 0.7], [1.4, 1.2], [1.7, 0.76], [1.8, 0.79], [2.0, 0.62], [2.2, 1.07], [2.5, 0.76], [2.8, -0.09]], "other_bands'_tops_eV": ["1.20", "1.31", "2.25 (unfinished)"], "moved_with_spin": false, "rise_in_the_cell's_pressure_from_start_to_top_GPa": -0.65}}, {"cell": 2, "solution_energy_eV": {"PBEsol": 0.54, "RPBE": 1.23}, "barrier_eV": {"PBEsol": 1.85, "RPBE": 1.83}, "top_over_the_element_eV": {"PBEsol": 2.39, "RPBE": 3.07}, "end_over_start_eV": {"PBEsol": 1.3, "RPBE": 1.2}, "log10_of_the_hop's_rate_per_s": {"100 °C": {"r²SCAN": -15.7, "PBEsol": -12.1, "RPBE": -11.9, "spread": 3.8}, "400 °C": {"r²SCAN": -2.7, "PBEsol": -0.7, "RPBE": -0.6, "spread": 2.1}}, "in_r²SCAN": {"start's_distance_from_the_void_Å": 0.7, "at_the_start": {"neighbours": {"N": {"count": 5, "shortest_Å": 2.09, "mean_Å": 2.17}, "Si": {"count": 1, "shortest_Å": 2.61, "mean_Å": 2.61}, "Ti": {"count": 8, "shortest_Å": 2.45, "mean_Å": 2.97}}, "charge_e": 1.11, "volume_Å³": 13.5, "moment_μB": 0.0}, "host_atoms_displaced_over_1_Å_at_the_start": {}, "rise_in_the_cell's_pressure_on_insertion_GPa": 0.66, "estimated_change_at_a_relaxed_volume_eV": {"solution_energy": -0.01, "barrier": -0.02}, "at_the_top": {"neighbours": {"N": {"count": 5, "shortest_Å": 2.05, "mean_Å": 2.13}, "Si": {"count": 2, "shortest_Å": 2.63, "mean_Å": 2.72}, "Ti": {"count": 6, "shortest_Å": 2.47, "mean_Å": 3.01}}, "charge_e": 1.36, "volume_Å³": 13.3, "moment_μB": 0.4, "cell's_moment_μB": 0.4, "moment's_size_in_each_method_μB": {"r²SCAN": 0.4, "PBEsol": 0.0, "RPBE": 0.0}}, "moving_most_across_the_top": "N, 2.1 Å from the guest", "at_the_end": {"neighbours": {"N": {"count": 4, "shortest_Å": 2.03, "mean_Å": 2.17}, "Si": {"count": 1, "shortest_Å": 2.43, "mean_Å": 2.43}, "Ti": {"count": 6, "shortest_Å": 2.59, "mean_Å": 2.88}}, "charge_e": 0.74, "volume_Å³": 17.2, "moment_μB": 0.0, "cell's_moment_μB": 0.3}, "jump_Å": 2.67, "neighbours_left_behind": 10, "other_atoms_that_moved_over_1_Å": ["N 1.4", "Si 1.1"], "band": [[0.0, 0.0], [0.1, 0.28], [0.4, 0.96], [0.9, 1.85], [1.2, 1.67], [1.4, 1.85], [1.4, 1.9], [1.4, 1.93], [1.6, 2.19], [2.1, 1.66], [2.7, 1.38]], "other_bands'_tops_eV": ["2.30", "2.31", "2.51 (unfinished)", "2.51 (unfinished)", "2.83 (unfinished)"], "moved_with_spin": false, "rise_in_the_cell's_pressure_from_start_to_top_GPa": 0.48}}, {"cell": 3, "solution_energy_eV": {"r²SCAN": 0.45, "PBEsol": -0.05, "RPBE": 0.6}, "end_over_start_eV": {"r²SCAN": 0.9, "PBEsol": 0.86, "RPBE": 0.83}, "log10_of_the_hop's_rate_per_s": {"100 °C": {"r²SCAN": -8.1, "PBEsol": -9.4, "RPBE": -7.5, "spread": 1.9}, "400 °C": {"r²SCAN": 1.5, "PBEsol": 0.8, "RPBE": 1.8, "spread": 1.0}}, "in_r²SCAN": {"start's_distance_from_the_void_Å": 0.9, "at_the_start": {"neighbours": {"N": {"count": 4, "shortest_Å": 2.03, "mean_Å": 2.15}, "Ti": {"count": 8, "shortest_Å": 2.61, "mean_Å": 2.85}}, "charge_e": 0.62, "volume_Å³": 16.0, "moment_μB": 0.0}, "host_atoms_displaced_over_1_Å_at_the_start": {}, "rise_in_the_cell's_pressure_on_insertion_GPa": 0.29, "estimated_change_at_a_relaxed_volume_eV": {"solution_energy": 0.0, "barrier": 0.0}, "at_the_top": {"neighbours": {"N": {"count": 3, "shortest_Å": 1.98, "mean_Å": 2.09}, "Si": {"count": 1, "shortest_Å": 2.67, "mean_Å": 2.67}, "Ti": {"count": 6, "shortest_Å": 2.61, "mean_Å": 2.9}}, "charge_e": 0.53, "volume_Å³": 18.3, "moment_μB": 0.0}, "moving_most_across_the_top": "the guest", "at_the_end": {"neighbours": {"N": {"count": 5, "shortest_Å": 1.95, "mean_Å": 2.17}, "Si": {"count": 1, "shortest_Å": 3.03, "mean_Å": 3.03}, "Ti": {"count": 7, "shortest_Å": 2.52, "mean_Å": 2.76}}, "charge_e": 0.97, "volume_Å³": 13.9, "moment_μB": 0.0}, "jump_Å": 2.83, "neighbours_left_behind": 9, "other_atoms_that_moved_over_1_Å": [], "band": [[0.0, 0.0], [0.0, 0.04], [0.1, 0.11], [1.0, 1.28], [1.4, 1.5], [1.6, 1.14], [1.6, 1.13], [2.0, 1.32], [2.5, 0.95], [2.8, 0.81]], "other_bands'_tops_eV": ["1.55", "1.55", "1.55", "3.42 (unfinished)", "3.60 (unfinished)"], "moved_with_spin": false, "rise_in_the_cell's_pressure_from_start_to_top_GPa": 0.22}}, {"cell": 3, "solution_energy_eV": {"r²SCAN": 0.8, "PBEsol": 0.34, "RPBE": 0.8}, "barrier_eV": {"PBEsol": 1.41, "RPBE": 1.58}, "top_over_the_element_eV": {"PBEsol": 1.75, "RPBE": 2.38}, "end_over_start_eV": {"PBEsol": -0.03, "RPBE": 0.66}, "log10_of_the_hop's_rate_per_s": {"100 °C": {"r²SCAN": -11.0, "PBEsol": -6.1, "RPBE": -8.4, "spread": 4.9}, "400 °C": {"r²SCAN": -0.1, "PBEsol": 2.6, "RPBE": 1.3, "spread": 2.7}}, "in_r²SCAN": {"start's_distance_from_the_void_Å": 1.0, "at_the_start": {"neighbours": {"N": {"count": 4, "shortest_Å": 2.07, "mean_Å": 2.15}, "Si": {"count": 2, "shortest_Å": 2.4, "mean_Å": 2.59}, "Ti": {"count": 7, "shortest_Å": 2.58, "mean_Å": 2.92}}, "charge_e": 0.67, "volume_Å³": 15.1, "moment_μB": 0.0, "atoms_near": "N 0.97 1.31 -1.28; N -0.14 -1.91 0.79; N 0.51 1.23 1.60; N -2.10 0.77 0.73; Si 1.31 -0.71 -1.88; Ti -2.23 -0.21 -1.27; Si -1.16 1.29 2.17; Ti 2.46 0.44 1.35; Ti -2.02 -1.44 1.42; Ti 0.95 2.79 0.10; Ti 1.66 -2.50 0.18; Ti -0.55 2.08 -2.25; Ti -0.99 -2.78 -1.03; N 0.82 -2.49 -1.85; N 2.64 -1.37 1.62; N -1.69 -0.10 3.16"}, "host_atoms_displaced_over_1_Å_at_the_start": {"N": 1}, "rise_in_the_cell's_pressure_on_insertion_GPa": 0.66, "estimated_change_at_a_relaxed_volume_eV": {"solution_energy": -0.01, "barrier": 0.01}, "at_the_top": {"neighbours": {"N": {"count": 3, "shortest_Å": 2.04, "mean_Å": 2.07}, "Si": {"count": 2, "shortest_Å": 2.68, "mean_Å": 2.79}, "Ti": {"count": 7, "shortest_Å": 2.53, "mean_Å": 2.94}}, "charge_e": 0.75, "volume_Å³": 15.4, "moment_μB": 0.0}, "moving_most_across_the_top": "the guest", "at_the_end": {"neighbours": {"N": {"count": 6, "shortest_Å": 2.08, "mean_Å": 2.2}, "Si": {"count": 1, "shortest_Å": 2.73, "mean_Å": 2.73}, "Ti": {"count": 8, "shortest_Å": 2.54, "mean_Å": 2.95}}, "charge_e": 1.37, "volume_Å³": 12.1, "moment_μB": 0.0, "cell's_moment_μB": 0.5}, "jump_Å": 2.56, "neighbours_left_behind": 7, "other_atoms_that_moved_over_1_Å": [], "band": [[0.0, 0.0], [0.0, 0.2], [0.0, 0.2], [0.1, 0.16], [0.4, 0.59], [1.1, 1.38], [1.7, 1.66], [2.2, 0.82], [2.4, 0.53], [2.6, 0.4], [2.6, 0.47]], "band's_warnings": ["neb_end_point"], "other_bands'_tops_eV": ["1.69", "1.69", "2.13 (unfinished)", "2.41 (unfinished)", "2.48 (unfinished)", "2.50 (unfinished)"], "moved_with_spin": false, "rise_in_the_cell's_pressure_from_start_to_top_GPa": -0.42}}], "run_times": ["a search for paths on the learned potential PET-MAD-S 1.6 (121 atoms): 3,415 s on 16 vCPUs (AMD EPYC).", "r²SCAN relaxations and elastic bands in our DFT code, for a guest in a void, 14 runs (121 atoms): 29 to 107 s each on one H200.", "searches for saddles and their ends with a learned potential, and not DFT, 7 runs (121 atoms): 114 to 210 s each on one shared H100.", "searches for lower electronic states, and single points in r²SCAN, PBEsol and RPBE, in our DFT code, 7 runs (120 to 121 atoms): 33 to 161 s each on one H200.", "a search for paths on the learned potential PET-MAD-S 1.6, 3 runs (121 atoms): 2,038 to 3,145 s each on 4 vCPUs (AMD EPYC, Intel Xeon).", "r²SCAN relaxations and elastic bands in our DFT code, for a guest in a void, 5 runs (121 atoms): 34 to 100 s each on one H100.", "searches for lower electronic states, and single points in r²SCAN, PBEsol and RPBE, in our DFT code, 3 runs (120 to 121 atoms): 41 to 107 s each on one H100.", "r²SCAN relaxation of an element's crystal in our DFT code (1 atoms): 9 s on 8 vCPUs (AMD EPYC).", "PBEsol relaxation of an element's crystal in our DFT code (1 atoms): 7 s on 8 vCPUs (AMD EPYC).", "RPBE relaxation of an element's crystal in our DFT code (1 atoms): 6 s on 8 vCPUs (AMD EPYC)."]}